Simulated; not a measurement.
{"material": "amorphous SiO₂/largely crystalline HfO₂ with an oxide layer of 50% Lu and 50% Nb, at 3.6×10¹⁴ cations/cm²", "family": "thinner and thicker dipole layers between amorphous silica and largely crystalline hafnia", "design": {"dopant": "Lu", "codopant": "Nb", "share": 50, "cations": 4}, "added_cations_1e14_per_cm2": {"Lu": 1.81, "Nb": 1.81}, "method": "Learned potentials made this structure. NEP89 quenched the two films, and PET-MAD relaxed them, and then, with every mass set to 25 u, melted the middle of the stack at 5000 K, held it at 3200 K for 4.5 ps, cooled it to 1400 K in 9 ps and then to 100 K, and relaxed it. r²SCAN at 500 eV (PAW, Γ point, dipole correction) then relaxed it for up to 12 steps, towards 0.12 eV/Å. Atoms tagged 0 stayed where the potentials put them, and those tagged 2 moved as one body. The undoped stacks' and crystalline oxides' values were calculated beforehand in the DFT code, with the same PAW files. A threshold shift is the vacuum step of a blank, which is the same stack with a layer of HfO₂, less this stack's. The blank's layer has as many cations as this one. What HSE06 adds to the blank is taken from a blank with eight. No cell was tested for whether bonds still join the silica to the hafnia.", "check_against_measurements": "At this dose the method failed its check. With La, Al and Y, mean shifts from the blank were 0.165 V off, where predicting no shift gives 0.166, though the three came out in the measured order. From the stack with no layer, which wasn't the check's zero, they were 0.05 V off. The measured values were interpolated or scaled from other doses, and the other elements and quantities are unchecked at this one. No measured shift was compared for Lu. No measured shift was compared for Nb.", "limits": "There is no silicon channel, gate metal or fixed charge, and the layer was put at the interface by hand. The potentials have no explicit long-range electrostatics. PET-MAD's energies favour large dipoles more than r²SCAN's do, so it probably exaggerates differences between layers. The slab's free faces can set its gap. The melt's height is fixed by an assumed volume for each oxide, which the added thickness mostly repeats.", "note": "This is one small glass. Its step scatters from glass to glass by 0.6 to 1.2 V, depending on the layer, so only the mean of many is a prediction. A state's shares are as the DFT code divides it among the atoms, and another division would give other shares.", "zero_of_the_shifts": "The blank only adds HfO₂ to HfO₂, which should shift nothing, yet its vacuum step lies 0.21 ± 0.05 V from that of the stack with no layer, for an unknown cause. So the zero of these shifts is unsure by about that much, and those from the blank were mostly more negative than the measured ones. This layer's mean shift is negative from the blank and positive from the stack with no layer, so the calculation doesn't show which way it moves a threshold.", "threshold_shift_of_all_cells_V": {"mean": -0.045, "standard_error": 0.076, "cells": 127, "mean_from_the_stack_with_no_layer": 0.175}, "r2SCAN": {"vacuum_step_hafnia_less_silica_eV": -2.026, "slab_gap_eV": 3.413, "highest_filled_state_shares": {"O": 0.93, "Si": 0.03, "Hf": 0.0, "Lu": 0.04, "Nb": 0.0}, "lowest_empty_state_shares": {"O": 0.29, "Si": 0.01, "Hf": 0.08, "Lu": 0.0, "Nb": 0.62}, "threshold_shift_V": 0.755, "largest_force_left_eV_per_angstrom": 0.076, "dopants": {"Lu": {"effective_coordination_number": 4.77, "oxygen_bond_angstrom": 2.167, "share_of_its_oxygens_on_Si": 0.62, "share_of_its_oxygens_on_Hf": 0.25}, "Nb": {"effective_coordination_number": 3.79, "oxygen_bond_angstrom": 1.879, "share_of_its_oxygens_on_Si": 0.25, "share_of_its_oxygens_on_Hf": 0.5}}, "Si_O_Si_bridges": 43, "oxygens_on_one_Si": 10, "O_O_bonds": 0}, "structure_from_the_learned_potentials": {"cell_angstrom": [10.5, 10.5, 28.0], "elements": "O Si O O O Si Si Si Si O O Si O O O O Si O O O O O O Si O Si O O O O O Si O O O O Si O O Si O O Si O Si Si O O O Si Si Si Si O Si Si O Si O O O Si Si O O O O O O O O O O Hf O O O Hf Hf Hf O O O Hf O O O O Hf Hf Hf Hf O Hf Hf O O O O O Hf Hf O O O Hf Hf Hf O O O O O O O Hf O O O O O O O Hf O O Hf Hf Hf O O Hf O O O O Hf O O O O O O Hf O O O Lu O O O Nb O O Nb Lu", "tags": "100111011111110000011000110101110111101010111000010100011101000001110001222211122121211111112122112221212221222211121112211212122111221122112212111111111111", "positions_angstrom": [[3.03, 8.902, 11.557], [4.524, 10.298, 5.864], [1.972, 4.996, 6.41], [3.068, 0.082, 9.574], [9.771, 5.994, 13.566], [1.732, 2.124, 11.816], [3.104, 3.962, 6.98], [9.093, 10.049, 13.569], [4.663, 8.899, 11.505], [1.044, 8.904, 9.909], [10.087, 7.052, 10.895], [6.582, 9.815, 15.581], [6.581, 1.069, 10.605], [7.175, 3.735, 10.635], [4.598, 0.019, 7.502], [3.506, 0.895, 5.201], [0.924, 6.164, 6.875], [7.426, 4.479, 6.257], [9.435, 8.549, 8.574], [9.77, 8.645, 13.095], [8.442, 0.36, 12.343], [1.912, 10.171, 6.806], [0.801, 6.593, 8.444], [9.848, 1.529, 6.208], [10.21, 0.573, 14.3], [6.945, 7.416, 11.052], [3.828, 8.836, 5.64], [5.736, 2.785, 12.397], [4.62, 3.964, 6.313], [0.086, 1.571, 17.112], [4.03, 4.832, 11.209], [0.079, 7.713, 9.44], [3.237, 8.404, 8.158], [4.667, 2.678, 9.94], [2.957, 1.941, 12.824], [1.383, 2.216, 15.136], [2.07, 9.886, 10.64], [7.57, 10.186, 7.457], [0.41, 2.66, 12.695], [2.565, 8.672, 6.684], [5.582, 8.549, 15.361], [9.697, 3.078, 6.615], [6.024, 2.578, 10.826], [5.438, 7.449, 11.682], [0.024, 2.304, 14.229], [2.15, 1.126, 6.084], [9.974, 0.565, 7.521], [9.91, 5.659, 6.491], [6.497, 2.114, 6.844], [3.508, 3.875, 10.02], [7.138, 0.727, 6.274], [7.775, 0.029, 10.905], [8.919, 4.444, 6.963], [8.658, 4.427, 8.582], [4.135, 9.626, 8.787], [7.292, 4.761, 9.399], [5.128, 9.131, 9.918], [9.476, 7.147, 12.433], [6.092, 4.233, 8.459], [1.287, 0.599, 11.362], [2.488, 2.455, 6.98], [8.942, 10.105, 8.34], [6.124, 3.7, 6.916], [1.508, 7.546, 6.201], [8.492, 1.073, 5.429], [7.121, 6.326, 9.847], [8.868, 0.323, 9.771], [7.882, 6.94, 12.265], [3.309, 4.565, 8.445], [6.03, 0.002, 5.328], [0.724, 1.404, 5.351], [2.117, 3.103, 10.554], [3.622, 2.75, 20.981], [5.372, 3.867, 21.262], [0.125, 5.277, 20.781], [5.365, 5.238, 22.731], [2.038, 6.495, 18.924], [6.89, 0.441, 18.666], [7.047, 5.338, 18.612], [7.125, 1.284, 22.372], [7.122, 0.027, 20.79], [7.877, 9.786, 14.607], [1.871, 10.488, 22.744], [5.057, 2.438, 16.555], [7.119, 8.001, 20.973], [5.346, 9.54, 19.157], [1.792, 9.32, 19.197], [0.148, 6.968, 17.242], [1.661, 0.202, 15.732], [3.599, 0.121, 18.654], [0.144, 5.441, 18.679], [1.806, 2.876, 17.431], [3.61, 5.278, 20.781], [8.926, 2.867, 17.336], [8.875, 3.866, 21.265], [8.868, 5.24, 22.732], [5.633, 0.631, 15.448], [5.442, 4.116, 19.17], [8.877, 10.488, 22.742], [5.372, 10.488, 22.745], [5.369, 9.118, 21.272], [3.837, 5.375, 18.602], [3.619, 0.026, 20.788], [3.973, 6.602, 13.973], [0.124, 2.751, 20.983], [3.615, 6.529, 22.366], [1.872, 3.868, 21.269], [0.036, 0.276, 18.721], [0.124, 0.028, 20.784], [0.118, 8.002, 20.976], [5.376, 2.431, 22.792], [1.864, 7.681, 22.796], [7.819, 4.61, 16.767], [3.173, 6.916, 16.566], [7.057, 2.078, 17.13], [3.623, 1.281, 22.372], [9.344, 3.21, 14.94], [8.783, 1.362, 18.84], [8.914, 4.064, 19.08], [1.875, 2.43, 22.799], [5.37, 7.678, 22.794], [1.89, 1.354, 18.836], [0.33, 9.508, 16.935], [7.117, 6.531, 22.361], [1.777, 4.043, 19.126], [7.115, 5.277, 20.777], [1.818, 8.004, 17.661], [8.87, 9.119, 21.268], [0.124, 1.279, 22.372], [9.047, 9.299, 19.053], [3.626, 3.91, 17.216], [8.958, 8.108, 17.359], [7.126, 2.752, 20.978], [8.865, 7.68, 22.793], [5.466, 6.436, 18.179], [5.104, 1.437, 18.478], [1.868, 9.119, 21.269], [3.618, 8.001, 20.982], [3.068, 9.499, 16.99], [4.853, 3.222, 14.788], [1.869, 5.239, 22.743], [8.873, 2.431, 22.799], [8.622, 6.654, 18.659], [0.118, 6.532, 22.366], [3.179, 1.397, 16.615], [5.193, 9.963, 12.563], [8.314, 7.022, 15.749], [4.934, 4.741, 13.14], [2.519, 9.323, 14.55], [7.471, 8.936, 10.762], [0.194, 4.166, 17.134], [8.46, 5.331, 14.931], [7.309, 9.647, 17.062], [6.955, 5.131, 14.052], [3.801, 7.957, 15.12], [4.768, 1.319, 13.487]]}, "structure_after_r2SCAN": {"cell_angstrom": [10.5, 10.5, 28.0], "elements": "O Si O O O Si Si Si Si O O Si O O O O Si O O O O O O Si O Si O O O O O Si O O O O Si O O Si O O Si O Si Si O O O Si Si Si Si O Si Si O Si O O O Si Si O O O O O O O O O O Hf O O O Hf Hf Hf O O O Hf O O O O Hf Hf Hf Hf O Hf Hf O O O O O Hf Hf O O O Hf Hf Hf O O O O O O O Hf O O O O O O O Hf O O Hf Hf Hf O O Hf O O O O Hf O O O O O O Hf O O O Lu O O O Nb O O Nb Lu", "tags": "100111011111110000011000110101110111101010111000010100011101000001110001222211122121211111112122112221212221222211121112211212122111221122112212111111111111", "positions_angstrom": [[3.048, 8.853, 11.514], [4.524, 10.298, 5.864], [1.972, 4.996, 6.41], [3.063, 0.071, 9.574], [9.802, 5.886, 13.483], [1.744, 2.08, 11.727], [3.104, 3.962, 6.98], [9.134, 9.946, 13.488], [4.677, 8.827, 11.463], [1.035, 8.87, 9.916], [10.072, 6.988, 10.849], [6.619, 9.639, 15.463], [6.551, 0.977, 10.553], [7.178, 3.639, 10.605], [4.598, 0.019, 7.502], [3.506, 0.895, 5.201], [0.924, 6.164, 6.875], [7.426, 4.479, 6.257], [9.435, 8.549, 8.574], [9.86, 8.566, 13.036], [8.422, 0.277, 12.316], [1.912, 10.171, 6.806], [0.801, 6.593, 8.444], [9.848, 1.529, 6.208], [10.259, 0.472, 14.189], [6.969, 7.371, 11.047], [3.828, 8.836, 5.64], [5.716, 2.661, 12.328], [4.62, 3.964, 6.313], [0.116, 1.389, 16.966], [4.023, 4.744, 11.173], [0.067, 7.697, 9.427], [3.237, 8.404, 8.158], [4.665, 2.622, 9.863], [2.994, 1.937, 12.71], [1.432, 2.093, 15.035], [2.075, 9.842, 10.624], [7.57, 10.186, 7.457], [0.438, 2.617, 12.617], [2.565, 8.672, 6.684], [5.635, 8.371, 15.216], [9.697, 3.078, 6.615], [6.012, 2.492, 10.757], [5.443, 7.378, 11.607], [0.072, 2.189, 14.13], [2.15, 1.126, 6.084], [9.974, 0.565, 7.521], [9.91, 5.659, 6.491], [6.497, 2.114, 6.844], [3.507, 3.815, 9.968], [7.138, 0.727, 6.274], [7.764, -0.031, 10.868], [8.919, 4.444, 6.963], [8.658, 4.427, 8.582], [4.135, 9.626, 8.787], [7.299, 4.71, 9.406], [5.142, 9.131, 9.899], [9.503, 7.074, 12.391], [6.092, 4.233, 8.459], [1.285, 0.542, 11.355], [2.488, 2.455, 6.98], [8.942, 10.105, 8.34], [6.124, 3.7, 6.916], [1.508, 7.546, 6.201], [8.492, 1.073, 5.429], [7.163, 6.259, 9.878], [8.877, 0.314, 9.773], [7.894, 6.96, 12.293], [3.309, 4.565, 8.445], [6.03, 0.002, 5.328], [0.724, 1.404, 5.351], [2.101, 3.041, 10.451], [3.662, 2.529, 20.806], [5.412, 3.646, 21.088], [0.165, 5.056, 20.606], [5.405, 5.017, 22.557], [2.079, 6.295, 18.736], [6.926, 0.252, 18.526], [7.069, 5.146, 18.441], [7.165, 1.063, 22.197], [7.163, -0.194, 20.615], [7.96, 9.627, 14.553], [1.911, 10.266, 22.569], [5.107, 2.281, 16.49], [7.159, 7.78, 20.798], [5.378, 9.33, 18.982], [1.851, 9.099, 19.026], [0.163, 6.786, 17.095], [1.699, 0.037, 15.587], [3.637, -0.086, 18.483], [0.164, 5.251, 18.509], [1.84, 2.689, 17.269], [3.65, 5.057, 20.606], [8.957, 2.671, 17.195], [8.916, 3.644, 21.091], [8.909, 5.019, 22.558], [5.681, 0.462, 15.368], [5.484, 3.892, 18.976], [8.917, 10.267, 22.567], [5.412, 10.267, 22.571], [5.41, 8.897, 21.098], [3.862, 5.18, 18.458], [3.659, -0.195, 20.614], [3.975, 6.516, 13.795], [0.164, 2.53, 20.808], [3.656, 6.308, 22.191], [1.913, 3.647, 21.094], [0.075, 0.076, 18.554], [0.164, -0.193, 20.61], [0.158, 7.781, 20.801], [5.416, 2.21, 22.617], [1.905, 7.46, 22.621], [7.821, 4.406, 16.613], [3.192, 6.771, 16.344], [7.099, 1.884, 17.032], [3.664, 1.06, 22.197], [9.367, 3.058, 14.828], [8.83, 1.155, 18.697], [8.946, 3.864, 18.92], [1.915, 2.209, 22.624], [5.41, 7.457, 22.619], [1.925, 1.141, 18.667], [0.374, 9.326, 16.765], [7.157, 6.31, 22.187], [1.802, 3.842, 18.969], [7.155, 5.056, 20.602], [1.848, 7.799, 17.474], [8.91, 8.898, 21.094], [0.164, 1.058, 22.198], [9.101, 9.085, 18.9], [3.637, 3.735, 17.078], [8.978, 7.914, 17.205], [7.166, 2.53, 20.804], [8.906, 7.459, 22.618], [5.479, 6.25, 18.061], [5.133, 1.239, 18.374], [1.908, 8.898, 21.094], [3.658, 7.78, 20.807], [3.098, 9.315, 16.802], [4.898, 3.074, 14.734], [1.909, 5.018, 22.568], [8.914, 2.21, 22.624], [8.642, 6.453, 18.494], [0.158, 6.311, 22.191], [3.241, 1.219, 16.477], [5.222, 9.828, 12.578], [8.281, 6.828, 15.632], [4.909, 4.585, 13.09], [2.552, 9.232, 14.362], [7.484, 8.879, 10.705], [0.225, 3.992, 16.978], [8.469, 5.16, 14.788], [7.33, 9.452, 16.948], [6.979, 4.962, 13.886], [3.83, 7.863, 14.942], [4.748, 1.203, 13.436]]}, "run_times": ["melt and quench of 2 cells with the learned potential PET-MAD, 64 runs (156 atoms): 2,317 to 8,830 s each on 4 vCPUs (AMD EPYC, Intel Xeon).", "r²SCAN relaxation, 128 runs (156 atoms): 82 to 700 s each on 16 vCPUs (AMD EPYC, Intel Xeon).", "HSE06 single point, 4 runs (156 atoms): 394 to 645 s each on 16 vCPUs (AMD EPYC, Intel Xeon)."]}